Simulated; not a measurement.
{"formula": "SrMgSbF", "space_group": "P4/nmm", "property": "surface energy and band edges", "of": {"face": "(1 0 2)", "termination": "MgF, with Sb at 0.40 Å beneath it as cut"}, "method": {"name": "r²SCAN on a slab, with HSE06 for the band edges that are marked so", "program": "dft", "known_error": "In our tests on ten faces, ionisation energies were on average 0.4 eV off in HSE06 and 0.8 in r²SCAN, and up to 1.1 and 1.7 too low (MgO), and seven faces' affinities 0.3 and 0.4 eV off on average, and up to 0.9 and 1.2; the surface energy is untested."}, "notes": ["The band edges are the crystal's own, and leave out the face's states in the gap.", "The cut breaks 6.9 Sr–Sb (3.61 Å), 3.4 Mg–Sb (2.85 Å) and 3.4 Sr–F (2.54 Å) bonds per nm², besides 3.4 Mg–Mg (3.16 Å) contacts, for the two new faces together.", "The slab is bare and stoichiometric. A learned potential (PET-OMat) chose its cut and starting positions, from which r²SCAN relaxed it, with its middle held. A reconstruction may have been missed.", "The remaining notes are on the crystal's structure and ground state.", "The gap in r²SCAN is typically 20 to 30% too narrow, by our tests.", "With spin–orbit coupling a gap in r²SCAN is usually too narrow, so it needn't be nearer the real one than the gap without."], "values": {"surface_energy_J_per_m2": 0.48, "ionisation_energy_eV": 4.01, "electron_affinity_eV": 2.47, "ionisation_energy_hse06_eV": 4.16, "electron_affinity_hse06_eV": 2.48, "gap_at_face_eV": 1.11, "filled_surface_states_above_valence_top_eV": 0.43, "tensile_surface_stress_averaged_over_directions_N_per_m": 0.8, "outer_atoms_move_out_from_slab_middle_A": {"Mg": 0.01, "F": -0.2}}, "structure": {"origin_choice": 2, "cell": {"a": 4.467, "c": 9.442}, "sites": [["Sr", "2c", 0.25, 0.25, 0.3725], ["Mg", "2a", 0.75, 0.25, 0], ["Sb", "2c", 0.25, 0.25, 0.8121], ["F", "2b", 0.75, 0.25, 0.5]], "relaxed_in": "r²SCAN", "starting_structure": "a calculated one from the Alexandria database", "slab": {"atoms": 48, "thickness_A": 19.5, "surface_cell": {"a": 4.47, "b": 13.0, "gamma": 90.0}}}, "ground_state": {"method": "r²SCAN", "program": "dft", "energy_above_hull_meV_per_atom": 24, "magnetic_order": "none"}, "notes_on_the_results": {"notes": ["The values leave out spin–orbit coupling, which takes the crystal's gap from 1.54 to 1.37 eV, and can move both band edges."]}, "run_times": {"this_property": ["The learned potential PET-OMat, first guess at the structure, which DFT may not use (8 atoms): 9 s on 4 vCPUs (Intel Xeon).", "The learned potential PET-OMat, screening and relaxations of candidate slabs, 3 runs (at most 128 atoms): from 25 s (1 face) to 2.9 min (12 faces) on 16 vCPUs, summing to 3.9 min.", "r²SCAN relaxation in a fixed cell, 8 runs (8 k-points, cell with vacuum): from 15 s (24 atoms, 5 steps) to 39 s (40 atoms, 6 steps) on 16 vCPUs, summing to 3.6 min.", "r²SCAN single point, 5 runs (cell with vacuum): from 17 s (40 atoms, 15 k-points) to 25 s (48 atoms, 10 k-points) on 16 vCPUs (AMD EPYC), summing to 1.7 min.", "r²SCAN single point, 10 runs: from 7 s (8 atoms, 60 k-points) to 55 s (24 atoms, 10 k-points, cell with vacuum) on 4 vCPUs, summing to 4.9 min.", "r²SCAN single point with band energies, 4 runs (bands at 21 k-points, cell with vacuum): from 37 s (40 atoms, 15 k-points) to 64 s (48 atoms, 10 k-points) on 16 vCPUs (AMD EPYC), summing to 3.2 min.", "r²SCAN single point with band energies (8 atoms, 75 k-points, bands at 1 k-point): 7 s on 4 vCPUs (Intel Xeon).", "HSE06 single point with band energies (8 atoms, 75 k-points, bands at 3 k-points): 16 s on 16 vCPUs (Intel Xeon).", "HSE06 single point, 4 runs (cell with vacuum): from 27 s to 48 s (both of those: 24 atoms, 6 k-points) on 16 vCPUs, summing to 2.3 min.", "Together these used 4.3 vCPU-hours.", "These runs were for 4 cuts of its faces together."]}}